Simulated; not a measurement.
{"formula": "YAuTe2", "space_group": "R3m", "property": "lattice thermal conductivity", "of": {"temperature_K": 600}, "method": {"name": "the phonons' Boltzmann equation with three-phonon, four-phonon and isotope scattering, and wave-like tunnelling between branches, on forces from r²SCAN+rVV10", "program": "The DFT code, phono3py 4.13 and FourPhonon 1.3, with our own scripts for the force constants", "known_error": "In our tests near 300 K, some in PBEsol, crystals that were too anharmonic for this method or had imaginary modes came out at 0.3 to 4 times the measured value."}, "notes": ["The crystal is taken as perfectly ordered, and any mixing of its elements on one kind of site, as in a solid solution, would usually lower the conductivity, and greatly if their masses differ widely.", "An element's sites are numbered in the order in which the structure lists them.", "Wavevectors q are in the reciprocal axes of the conventional cell.", "The values leave out spin–orbit coupling.", "The remaining notes are on the crystal's structure and ground state.", "Without spin–orbit coupling, a narrow gap in r²SCAN+rVV10 of a compound of Sb, Te, Hg or Tl can be too wide as well as too narrow.", "With spin–orbit coupling a gap in r²SCAN+rVV10 is usually too narrow, so it needn't be nearer the real one than the gap without."], "caution": "Some of these results are doubtful; see the notes after them.", "structure": {"cell": {"a": 4.527, "c": 20.987}, "sites": [["Y", "3a", 0, 0, 0], ["Au", "3a", 0, 0, 0.4032], ["Te", "3a", 0, 0, 0.26], ["Te", "3a", 0, 0, 0.7781]], "relaxed_in": "r²SCAN+rVV10", "starting_structure": "a calculated one from the Alexandria database"}, "values": {"conductivity_W_per_m_K": null}, "ground_state": {"method": "r²SCAN+rVV10", "program": "dft", "energy_above_hull_meV_per_atom": 76, "magnetic_order": "none"}, "notes_on_the_results": {"notes": ["The conductivity isn't settled, since in displacements as large as thermal motion's at 600 K the cubic forces are 33.5% of the harmonic ones, and we trust force constants of the lattice at rest only up to 30%. The fitted force constants give no imaginary phonon.", "Its phonons' widths are on average 17.6% of their frequencies, counting none as over 100%, where we trust this perturbation theory only up to 8%. Without four-phonon scattering, whose calculated rates are unsure once they are so high, the mean width would be 7.6%. Much of the heat would pass by tunnelling between modes, which this method overestimates in a crystal of weakly bound layers, chains or molecules. The solution itself came to 0.45 W/(m K), as a mean over directions. That and the figures below may be far off, and count as no values. In our tests, crystals that were too anharmonic mostly came out at 0.4 to 0.9 times their measured conductivities, but CuI at 4 times. The force constants were fitted to the forces in 150 randomly displaced supercells, with Born charges found by perturbation theory with r²SCAN.", "By direction, the solution came to 0.55 W/(m K) in the plane of a and b, and 0.24 along c. The lowest isn't settled, since much of it is tunnelling between modes, which this method overestimates across weakly bound layers or chains.", "The heat capacity is 1.33 MJ/(m³ K). In displacements as large as classical thermal motion's, the cubic forces are 33% of the harmonic ones. The strongest bonds set that figure, which says little of a loosely held atom. Over all the modes, most of which carry little heat, the phonons' widths are on average 17.6% of their frequencies, and would be 7.6% without four-phonon scattering. Four-phonon collisions make 39% of the scattering of those that carry the heat.", "Half of the heat is carried by phonons below 18 cm⁻¹, and nine tenths below 45, in a spectrum that reaches 191 and whose widest gap runs from 93 to 109. Half is carried by free paths of over 16 nm, in modes that hold 0.48% of the heat capacity. Half is carried by phonons that are faster than 1.4 km/s, and half by those that live longer than 10 ps. These medians follow whichever modes still carry the heat, so more scattering can raise them.", "By frequency, in steps of 20 cm⁻¹ from zero, the shares of the heat are 54, 35, 3, 2, 1, 0 and 1%, with 4% above 140. By branch, counted from the lowest at each wavevector, the first 6 carry 17, 39, 35, 1, 1 and 1%, and the other 6 together 5%.", "These are the 8 modes with the largest shares of the heat on this mesh of 3,249 wavevectors, each with its number of equivalent wavevectors, its frequency, speed and lifetime, and their joint share: branch 3 at q = (1/19, 0, 0), ×6, 15 cm⁻¹, 3.4 km/s, 15 ps, 5.0%; branch 2 at q = (1/19, 0, 0), ×6, 7 cm⁻¹, 1.6 km/s, 66 ps, 4.7%; branch 3 at q = (1/19, 0, 1/3), ×6, 17 cm⁻¹, 2.8 km/s, 16 ps, 3.8%; branch 3 at q = (0, 0, 1/3), ×2, 11 cm⁻¹, 1.9 km/s, 75 ps, 3.7%; branch 3 at q = (0, 1/19, 1/3), ×6, 18 cm⁻¹, 2.9 km/s, 11 ps, 2.9%; branch 2 at q = (1/19, 0, 1/3), ×6, 11 cm⁻¹, 1.5 km/s, 42 ps, 2.7%; branch 1 at q = (1/19, 0, 0), ×6, 6 cm⁻¹, 1.3 km/s, 54 ps, 2.6%; branch 2 at q = (0, 1/19, 1/3), ×6, 10 cm⁻¹, 1.4 km/s, 45 ps, 2.5%. The modes nearest Γ also stand for the longer waves that the mesh misses, so their shares, and those of the lowest frequencies, depend on the mesh. The four-phonon rates are sampled at random, so the lifetime and share of a mode that is scattered mostly that way can be far off.", "It would be 71% higher without four-phonon scattering, the same with one isotope of each element, and 1% lower by relaxation times, which treat every collision as resisting the flow. Tunnelling between modes gives 23% of it, or 0.10 W/(m K), which is left out of the shares of the heat above. Our own correction for the longest sound waves, which phono3py's mesh samples poorly, gives 11% of the conductivity. In grains of 100 nm, whose walls scatter every phonon, it is 0.37 W/(m K), or 82% as much. That includes 0.10 W/(m K) of tunnelling, which was calculated again with the walls' scattering added to the modes' widths. Of the heat in those grains, tunnelling aside, half is carried below 23 cm⁻¹ and nine tenths below 72, and the lowest three branches carry 89%. Tunnelling isn't calculated again for the mean values without four-phonon scattering and with one isotope of each element, but is held at 0.10 W/(m K).", "By the fitted force constants, the lowest optical mode at Γ is 70 cm⁻¹, moving the atoms mostly perpendicular to c, with 67% of its kinetic energy on Te (56% on Te1 and 11% on Te2) and 26% on Au; and the lowest mode of the waves that double the cell, at q = (0, 0, 3/2), is 18 cm⁻¹, moving the atoms mostly perpendicular to c, with 44% of its kinetic energy on Te (23% on Te2 and 21% on Te1), 39% on Au and 16% on Y. Under 40 cm⁻¹ the fit can be off by tens of cm⁻¹, and can hide a weak instability. A mode can be low because its atoms are heavy, so these shares needn't show which atom is held most loosely.", "At 600 K its phonons are strongly damped. Heat then also shifts their frequencies, which is left out, and can change the value by a third or more.", "A separate calculation of its harmonic spectrum, by frozen waves, found no imaginary mode at its own wavevectors.", "The remaining notes are on the crystal's structure and ground state.", "Another structure of this formula, one from Alexandria in space group Cm, lies 33 meV per atom below the crystal."]}, "run_times": {"this_property": ["Drawing of randomly displaced supercells: 1 s on 4 vCPUs (AMD EPYC).", "r²SCAN+rVV10 single point, 98 runs: from 6 s (28 atoms, 8 k-points) to 49 s (32 atoms, 18 k-points) on 16 vCPUs, summing to 25 min.", "r²SCAN+rVV10 single point, 56 runs: from 15 s (16 atoms, 2×2×2 k-mesh) to 37 s (24 atoms, 8 k-points) on 4 vCPUs (Intel Xeon), summing to 25 min.", "r²SCAN DFPT permittivity and Born charges with their ground state (4 atoms, 320 k-points, further k-points of its own for the field's response): 48 s on 16 vCPUs (Intel Xeon).", "phono3py and FourPhonon, phonon Boltzmann transport with three-phonon scattering and randomly sampled four-phonon processes, after a fit of force constants to given forces (4 atoms, 3,249 three-phonon q-points): 1.9 min on 16 vCPUs (Intel Xeon).", "Together these used 9.2 vCPU-hours."]}}